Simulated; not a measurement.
{"material": "Fm-3m MgO(100) on Pm-3m NiAl(110)", "what": "A dielectric film's permittivity, and the inverse capacitance of its ideal interface, calculated in r²SCAN+rVV10", "check_against_measurements": "The interface capacitance from this method failed its check against measurements, so it is only an ideal, abrupt interface's and shouldn't be taken for a real device's. On six measured capacitors it did worse than guessing, being about 60 m²/F too low for two of amorphous Al₂O₃, for which sapphire stood in, and from 7 too low to 9 too high for the others. The permittivities were far better than guessing, but also missed the bars that were set beforehand: the static one through a few crystals with soft modes, and the electronic one narrowly.", "cell": {"method": "Both lattices are from r²SCAN+rVV10 in VASP, and the electrode is strained to fit the film. This is the pair's smallest fit, whose faces needn't be those that would grow. The learned potential PET-MAD, with D3's dispersion, relaxed 32 placings and chose the endings and how the two lie. r²SCAN+rVV10 in our DFT code then relaxed the stack to 0.01 eV/Å, within any symmetry that it nearly had, and with the electrode's last 3 Å held where that potential left it. The DFT runs have no spin. It wasn't searched for unstable modes, and nothing tests whether the two would react.", "film": {"bulk_lattice_lengths_A": [4.185, 4.185, 4.185], "atoms": 88, "thickness_between_outer_atoms_A": 21.3, "plane_at_the_interface_before_relaxing": "4 Mg and 4 O"}, "electrode": {"bulk_lattice_lengths_A": [2.857, 2.857, 2.857], "atoms": 30, "thickness_between_outer_atoms_A": 8.5, "plane_at_the_interface_before_relaxing": "3 Ni and 3 Al", "strain_in_the_plane": "+3.6% and −2.4%"}, "shortest_distance_across": "2.05 Å, from the electrode's Al to the film's O"}, "definitions": "The permittivity is along the film's normal. For a film of thickness t, 1/C per area is t/(ε ε₀) plus this one interface's inverse capacitance, and a capacitor's other interface adds its own. t counts from where the film would begin if all its atoms had the density of its middle, and each Å by which that plane is moved into the film adds 11.29/ε m²/F. A negative value only means that the film acts thinner than t. The added oxide thickness is the same quantity in Å of SiO₂. The electrode's imperfect screening is included. A small part of that, the Fermi level's rise within its bands, was worked out from its levels outside the program. Here t counts from 1.24 Å above the electrode's highest atom. Our DFT code's own output counts t from the input's dielectric_boundary, midway between the two sides, and lacks that small part, so it prints another value.", "with_relaxed_ions": {"method": "r²SCAN+rVV10, on 9×2 k-points with 0.15 eV of Gaussian smearing. A charged sheet over the film draws in 3×10¹² electrons per cm², and the values come from a straight line through the potential's change in the film. The ions relax in its field, at 0 K, with the film free along its normal and in shear but clamped in its plane. Constant forces cancel those that the first relaxation left.", "program": "Our DFT code (PAW, 500 eV)", "known_error": "The permittivity was a median of 4% from measurements at room temperature, on 39 crystals, but four of the five measured above 30 came out 18 to 110% too high. The inverse capacitance failed its check, and in trials on about 40 stacks a thicker film, a tighter relaxation or an electrode's finer k-mesh moved it by up to 0.8 m²/F, but for one that then fell into another structure.", "warnings": ["Some of these results are doubtful; see the notes after them."], "errors_from_the_lines_bend_and_any_leak_alone": {"permittivity": 0.2, "inverse_capacitance_m2_per_F": 0.2}, "static_permittivity": 9.88, "inverse_interface_capacitance_m2_per_F": -1.5, "added_oxide_thickness_A": -0.5, "notes_on_the_results": {"warnings": ["The gate stack's results may be inaccurate because the permittivity varies by 1.7% near the middle of the film. Use a thicker film of one material."]}}, "with_frozen_ions": {"method": "r²SCAN+rVV10, on 9×2 k-points with 0.15 eV of Gaussian smearing. A charged sheet over the film draws in 3×10¹² electrons per cm², and the values come from a straight line through the potential's change in the film. The ions are frozen.", "program": "Our DFT code (PAW, 500 eV)", "known_error": "The permittivity was 5% too high on average, against 36 measured crystals. This inverse capacitance wasn't compared with measurements. A k-mesh twice as fine moved it by up to 0.3 m²/F on ten electrodes. VASP repeated it within 0.5 on five of the six stacks that had a value in both codes.", "errors_from_the_lines_bend_and_any_leak_alone": {"permittivity": 0.003, "inverse_capacitance_m2_per_F": 0.04}, "electronic_permittivity": 3.02, "inverse_interface_capacitance_m2_per_F": 0.5, "added_oxide_thickness_A": 0.2}, "bulk_crystal": {"method": "The dielectric response of the film's bulk crystal in r²SCAN+rVV10, along the film's normal, at 0 K and in a fixed cell", "program": "our DFT code", "known_error": "Against measurements, the electronic value was 5% too high on average (41 crystals). The static one was a median of 5% off (43), but up to 60% too high where a mode is soft, and over three times too high in rutile.", "pressure_at_this_lattice_GPa": 1.3, "static_permittivity": 9.38, "electronic_permittivity": 3.01}, "structure": {"about": "As relaxed above. The first 88 atoms are the film's.", "cell_in_the_plane_A": [[2.959, 0.0], [0.0, 11.836]], "symbols": "Mg O Mg O Mg O Mg O Mg O Mg O Mg O Mg O Mg O Mg O Mg O Mg O Mg O Mg O Mg O Mg O Mg O Mg O Mg O Mg O Mg O Mg O Mg O Mg O Mg O Mg O Mg O Mg O Mg O Mg O Mg O Mg O Mg O Mg O Mg O Mg O Mg O Mg O Mg O Mg O Mg O Mg O Mg O Mg O Ni Al Ni Al Ni Al Ni Al Ni Al Ni Al Ni Al Ni Al Ni Al Ni Al Ni Al Ni Al Ni Al Ni Al Ni Al", "positions_A": "2.96 11.84 37.75; 1.48 1.48 37.79; 1.48 1.48 35.67; 2.96 11.84 35.66; 2.96 11.84 33.56; 1.48 1.48 33.56; 1.48 1.48 31.46; 0.00 0.00 31.46; 2.96 2.96 29.36; 1.48 1.48 29.36; 1.48 1.48 27.26; 0.00 2.96 27.26; 0.00 0.00 25.16; 1.48 1.49 25.16; 1.48 1.49 23.07; 2.96 0.00 23.07; 0.00 0.00 21.00; 1.48 1.51 20.99; 1.48 1.47 18.92; 0.00 0.00 18.98; 0.00 11.84 16.86; 1.48 1.43 16.92; 2.96 2.96 37.75; 1.48 4.44 37.79; 1.48 4.44 35.67; 2.96 2.96 35.66; 2.96 2.96 33.56; 1.48 4.44 33.56; 1.48 4.44 31.46; 0.00 2.96 31.46; 2.96 5.92 29.36; 1.48 4.44 29.36; 1.48 4.44 27.26; 2.96 5.92 27.26; 0.00 2.97 25.16; 1.48 4.45 25.16; 1.48 4.45 23.05; 2.96 2.98 23.06; 0.00 2.98 20.95; 1.48 4.47 20.92; 1.48 4.43 18.78; 0.00 3.00 18.85; 0.00 2.79 16.73; 1.48 4.34 16.50; 2.96 5.92 37.75; 1.48 7.40 37.79; 1.48 7.40 35.67; 2.96 5.92 35.66; 2.96 5.92 33.56; 1.48 7.40 33.56; 1.48 7.40 31.46; 2.96 5.92 31.46; 2.96 8.88 29.36; 1.48 7.40 29.36; 1.48 7.40 27.26; 0.00 8.88 27.26; 2.96 5.92 25.16; 1.48 7.39 25.16; 1.48 7.39 23.05; 2.96 5.92 23.05; 0.00 5.92 20.92; 1.48 7.37 20.92; 1.48 7.41 18.78; 0.00 5.92 18.67; 0.00 5.92 16.51; 1.48 7.50 16.50; 2.96 8.88 37.75; 1.48 10.36 37.79; 1.48 10.36 35.67; 2.96 8.88 35.66; 2.96 8.88 33.56; 1.48 10.36 33.56; 1.48 10.36 31.46; 0.00 8.88 31.46; 2.96 11.84 29.36; 1.48 10.36 29.36; 1.48 10.36 27.26; 0.00 11.84 27.26; 0.00 8.87 25.16; 1.48 10.35 25.16; 1.48 10.35 23.07; 2.96 8.86 23.06; 0.00 8.86 20.95; 1.48 10.33 20.99; 1.48 10.37 18.92; 0.00 8.84 18.85; 0.00 9.05 16.73; 1.48 10.41 16.92; 0.00 9.87 6.16; 1.48 7.89 6.00; 0.00 7.89 8.10; 1.48 9.87 8.05; 0.00 9.86 10.07; 1.48 7.90 10.07; 0.00 7.89 12.07; 1.48 9.85 12.07; 0.00 9.81 13.94; 1.48 7.77 14.47; 0.00 5.92 6.16; 1.48 3.95 6.00; 0.00 3.95 8.10; 1.48 5.92 8.05; 0.00 5.92 10.03; 1.48 3.94 10.07; 0.00 3.96 12.07; 1.48 5.92 12.00; 0.00 5.92 13.81; 1.48 4.07 14.47; 0.00 1.97 6.16; 1.48 0.00 6.00; 0.00 0.00 8.10; 1.48 1.97 8.05; 0.00 1.98 10.07; 1.48 0.00 10.05; 0.00 0.00 12.01; 1.48 2.00 12.07; 0.00 2.03 13.94; 1.48 0.00 14.02"}, "run_times": ["structure search with the learned potential PET-MAD and D3 (118 atoms): 204 s on 16 vCPUs (AMD EPYC).", "r²SCAN+rVV10 relaxation of the stack in our DFT code (118 atoms): 169 s on 16 vCPUs (AMD EPYC).", "r²SCAN+rVV10 gating of the stack with frozen ions in our DFT code (118 atoms): 304 s on 16 vCPUs (AMD EPYC).", "r²SCAN+rVV10 gating of the stack with relaxed ions in our DFT code (118 atoms): 1,058 s on 16 vCPUs (AMD EPYC).", "r²SCAN+rVV10 dielectric response of the bulk crystal in our DFT code (2 atoms): 12 s on 16 vCPUs (AMD EPYC)."]}